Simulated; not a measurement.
{"series": "decomposition of an adsorbed fragment, as the reaction changes (crystal: Ge; face: (001)-2×1; cover of the other sites: none; other atom's group: Cl; strain: strained by +1.5% in its plane; at the two atoms of one dimer (Ge–SiH₂Cl and Ge–Cl))", "what_changes": "the reaction", "about": "These values are gathered from the members' own records, and the series may have further members that aren't given here. A pair of members is compared in the methods that have both. The methods disagree on it if two put it in opposite orders, each by more than any stated margin, and it's otherwise too close to tell if one is within that margin. Signs are counted likewise. A percentage is null where the mean size is within the margin. Agreement between methods doesn't show that they're right.", "quantities": [{"quantity": "the reaction energy, in eV", "methods_and_checks": ["Plane-wave PAW DFT on slabs in the DFT code, with no zero-point terms. A learned potential proposed the structures, r²SCAN+rVV10 converged them, and any other method is a single point on those. This sort of step missed our check against measurements. Against a barrier that we estimated from the measured lifetime of SiH₃ on Si(001) and an assumed prefactor, with zero-point terms added and the lowest of our mechanisms, r²SCAN+rVV10 was 0.34 eV too low (36% of its size). On the same structures the error was 0.34 eV (37%) in HSE06-D3(BJ), 0.53 eV (56%) in rev-vdW-DF2, 0.40 eV (43%) in RPBE. RPBE has no dispersion term, so can put a state that dispersion binds, as it does a large adsorbed molecule, far too high. The methods' agreement is therefore also counted without it."], "members": [{"member": "SiH₂Cl* → SiHCl* + H*", "note": "Its own record lists a doubt.", "r²SCAN+rVV10": -0.18, "HSE06-D3(BJ)": -0.1, "rev-vdW-DF2": 0.0, "RPBE": -0.04}, {"member": "SiH₂Cl* → SiH₂* + Cl*", "note": "Its own record lists a doubt.", "r²SCAN+rVV10": 0.05, "HSE06-D3(BJ)": 0.12, "rev-vdW-DF2": 0.16, "RPBE": 0.18}], "agreement": {"margin": 0.03, "all methods but RPBE": {"on_each_member's_sign": {"agree": 1, "disagree": 0, "too_close_to_tell": 1}, "on_each_pair's_order": {"agree": 1, "disagree": 0}}, "all methods": {"on_each_member's_sign": {"agree": 1, "disagree": 0, "too_close_to_tell": 1}, "on_each_pair's_order": {"agree": 1, "disagree": 0}}, "HSE06-D3(BJ) against r²SCAN+rVV10": {"on_each_member's_sign": {"agree": 2, "disagree": 0}, "on_each_pair's_order": {"agree": 1, "disagree": 0}, "mean_difference": 0.075, "mean_absolute_difference_as_percent_of_the_mean_size": 65.2, "mean_absolute_difference_in_changes_between_members_as_percent_of_their_mean_size": 4.3}, "rev-vdW-DF2 against r²SCAN+rVV10": {"on_each_member's_sign": {"agree": 1, "disagree": 0, "too_close_to_tell": 1}, "on_each_pair's_order": {"agree": 1, "disagree": 0}, "mean_difference": 0.145, "mean_absolute_difference_as_percent_of_the_mean_size": 126.1, "mean_absolute_difference_in_changes_between_members_as_percent_of_their_mean_size": 30.4}, "RPBE against r²SCAN+rVV10": {"on_each_member's_sign": {"agree": 2, "disagree": 0}, "on_each_pair's_order": {"agree": 1, "disagree": 0}, "mean_difference": 0.135, "mean_absolute_difference_as_percent_of_the_mean_size": 117.4, "mean_absolute_difference_in_changes_between_members_as_percent_of_their_mean_size": 4.3}}}]}